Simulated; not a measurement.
{"formula": "RaIF", "space_group": "P4/nmm", "property": "band gap", "method": {"name": "HSE06, without phonons or spin–orbit coupling, but for the values that name the coupling", "program": "dft"}, "notes": ["The change that spin–orbit coupling makes to the gap is from HSE06 made self-consistent with it.", "The remaining notes are on the crystal's structure and ground state.", "Nearly all the compounds of Ra from which the hull is built are copies of like elements' compounds, so a missing competing phase is likelier than usual."], "structure": {"origin_choice": 2, "cell": {"a": 4.811, "c": 7.912}, "sites": [["Ra", "2c", 0.25, 0.25, 0.1717], ["I", "2c", 0.25, 0.25, 0.6535], ["F", "2a", 0.75, 0.25, 0]], "relaxed_in": "r²SCAN+rVV10", "starting_structure": "a calculated one, made by putting other elements into a structure from the Materials Project or the Crystallography Open Database, with its cell estimated from like compounds, by learned potentials and a fit to DFT's volumes"}, "values": {"band_gap_eV": 5.2, "gap_type": "direct", "valence_top_at": "Γ", "conduction_bottom_at": "Γ", "least_direct_gap_eV": 5.2, "band_gap_with_spin_orbit_eV": 4.79, "least_direct_gap_with_spin_orbit_eV": 4.79}, "ground_state": {"method": "r²SCAN+rVV10", "program": "dft", "energy_above_hull_meV_per_atom": 0, "band_gap_eV": 4.61, "band_gap_with_spin_orbit_eV": 4.25, "magnetic_order": "none"}, "notes_on_the_results": {"on_the_method": {"known_error": "In our tests on ten ionic halides to which it gave 4 to 6 eV, HSE06 was 1.1 to 2.6 eV narrower than the measured band gap."}}, "run_times": {"this_property": ["HSE06 single point (6 atoms, 32 k-points): 13 s on 16 vCPUs (Intel Xeon).", "HSE06+SOC single point (6 atoms, 32 k-points): 1.9 min on 32 vCPUs (Intel Xeon).", "Together these used 63 vCPU-minutes."]}}